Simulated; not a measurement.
{"material": "amorphous Si₂₃Ag₂₀S₅₇", "nominal_atomic_percent": {"Ag": 20.0, "S": 57.0, "Si": 23.0}, "how_its_cells_were_made": "The learned potential PET-MAD-S 1.6 cooled 6 melts of about 100 atoms (starting temperature 1700 to 1900 K) at 18 to 21 K/ps, under 1 GPa and with its pressure corrected to DFT's, to 45% of their starting temperature, and then to 300 K in a few ps. VASP, in r²SCAN+rVV10 without spin, then relaxed each glass's atoms and volume at 0 K. The melts were cooled under a load, which was chosen to bring six trial glasses near their measured densities. So fast a quench leaves more disorder than a real glass has, and the composition may really crystallise or unmix.", "cell": "Number 2 of 6. One cell's values scatter about the glass's.", "atoms_in_the_cell": {"Ag": 20, "S": 57, "Si": 23}, "structure": {"method": "A learned potential's quench, last relaxed in r²SCAN+rVV10 by our DFT code.", "cubic_cell_side_angstrom": 13.055, "positions_angstrom": {"Ag": [[12.19, 12.79, 0.9], [5.98, 12.53, 4.01], [9.82, 3.38, 10.94], [6.57, 9.15, 9.58], [4.61, 1.95, 2.42], [10.52, 10.24, 10.87], [1.15, 4.61, 4.7], [3.55, 11.89, 5.59], [0.43, 12.02, 4.76], [1.35, 0.33, 7.74], [5.24, 4.47, 11.37], [2.85, 10.66, 8.36], [2.6, 4.04, 12.27], [12.58, 5.1, 0.17], [4.43, 10.72, 10.98], [6.58, 4.1, 5.26], [6.84, 10.78, 0.24], [2.17, 5.48, 1.68], [1.82, 8.43, 11.96], [6.29, 8.75, 6.04]], "S": [[2.68, 12.97, 1.74], [1.23, 9.6, 9.88], [4.56, 5.84, 0.39], [10.52, 2.29, 8.82], [3.01, 9.99, 3.97], [1.68, 6.42, 8.25], [10.04, 8.65, 5.16], [12.68, 3.03, 6.19], [4.38, 8.31, 10.82], [0.64, 1.81, 0.07], [12.38, 10.89, 12.39], [5.0, 11.5, 7.62], [4.46, 7.1, 3.47], [4.12, 2.2, 12.67], [8.72, 0.96, 11.99], [4.68, 9.49, 0.87], [6.21, 12.94, 1.37], [1.78, 7.94, 1.32], [9.7, 12.32, 1.43], [9.27, 9.03, 1.76], [11.15, 9.27, 8.49], [8.63, 5.63, 2.05], [7.25, 7.84, 12.68], [11.79, 6.56, 2.26], [1.18, 5.86, 11.59], [4.98, 5.61, 9.07], [3.53, 4.38, 5.99], [9.94, 4.98, 6.42], [4.48, 1.93, 8.39], [10.89, 3.3, 0.19], [10.25, 6.92, 12.16], [0.95, 7.22, 4.62], [7.69, 4.4, 11.81], [7.81, 10.1, 7.46], [7.0, 6.3, 6.2], [8.22, 6.95, 9.38], [0.85, 10.45, 6.57], [2.39, 12.54, 11.18], [12.48, 10.01, 2.9], [5.53, 12.97, 10.85], [3.8, 7.95, 6.7], [2.25, 3.27, 2.82], [11.8, 5.43, 9.02], [9.23, 1.93, 5.68], [5.65, 1.88, 4.87], [10.69, 11.85, 6.57], [0.95, 3.03, 9.32], [7.37, 3.55, 8.39], [9.67, 11.87, 3.49], [7.79, 0.29, 8.65], [12.72, 0.68, 3.26], [12.63, 12.52, 9.24], [2.41, 1.09, 5.68], [11.28, 3.61, 3.28], [6.47, 10.07, 3.87], [8.02, 2.45, 2.17], [8.1, 10.68, 11.12]], "Si": [[12.25, 10.96, 7.74], [9.76, 9.94, 6.92], [9.16, 3.24, 7.37], [8.22, 6.35, 11.5], [9.68, 3.76, 1.8], [4.83, 9.18, 3.0], [0.75, 5.15, 9.68], [4.08, 2.18, 6.29], [12.21, 3.49, 8.25], [10.73, 3.39, 5.26], [2.97, 7.98, 4.72], [10.38, 9.81, 3.42], [0.22, 8.05, 2.64], [9.97, 7.09, 1.26], [3.59, 5.9, 7.5], [0.59, 11.33, 10.82], [6.96, 5.66, 8.16], [5.12, 7.67, 12.7], [2.53, 0.84, 12.85], [5.63, 0.12, 8.7], [7.65, 12.67, 10.7], [8.09, 0.65, 1.0], [1.23, 1.51, 2.18]]}}, "density": {"method": "The volume that VASP's r²SCAN+rVV10 gave after the learned potential's quench.", "known_error": "It was about 4% under the measured density in 32 chalcogenide glasses and films.", "g_per_cm3": 3.46}, "thermal_conductivity": {"method": "Calculated by the harmonic theory of Allen and Feldman, in r²SCAN+rVV10 without spin, by our plane-wave PAW DFT code. That relaxed the cell's atoms again at its volume, to 0.003 eV/Å, and found its force constants by perturbation theory, at 420 eV and Γ. They were interpolated to 4×4×4 wavevectors, with the long-ranged forces of the Born charges. A mode's diffusivity sums its couplings to the others by the heat flux, and we gave that sum's delta function a Gaussian's standard deviation of 0.68 meV, which is four spacings of the lower half of the modes. The modes have Bose–Einstein statistics, and the structure is frozen at every temperature. Anharmonicity, the long free paths of sound waves, any electrons' heat and a film's interfaces are left out.", "known_error": "It usually reads low, and it failed its check on changes. For about 35 chalcogenide glasses and films at room temperature, it gave a median of about 0.75 of the measured value, and 0.6 to 1.15 for eight in ten. Most bulk selenides read about 0.7, as did Ge₂Sb₂Te₅, the best-measured film, while one laboratory's films and two Te-rich glasses mostly read high. It followed the changes among bulk Ge–Ga–Se glasses, but among like tellurides it did worse than assuming none. Other temperatures are unchecked, and many such glasses soften or crystallise below 600 K.", "at_300_k_w_per_m_k": 0.277, "along_x_y_and_z_at_300_k_w_per_m_k": [0.286, 0.231, 0.314], "by_temperature_w_per_m_k": {"100 K": 0.201, "150 K": 0.236, "200 K": 0.256, "250 K": 0.269, "300 K": 0.277, "400 K": 0.286, "500 K": 0.291, "600 K": 0.294}}, "dielectric_response": {"method": "Perturbation theory in r²SCAN+rVV10 by our DFT code, on one shifted k-point, with the ions' part from the harmonic modes at Γ. One soft mode can dominate that part in a cell.", "known_error": "These weren't checked against measurements, and defect levels in a quenched cell's gap can inflate them. In 99 chalcogenide cells the electronic constant was a median 6% above that of a method in VASP, and the static one 9%.", "electronic_dielectric_constant": 5.44, "static_dielectric_constant": 8.83, "mean_born_charges_e": {"Ag": 0.99, "S": -1.47, "Si": 2.78}}, "run_times": ["r²SCAN+rVV10 relaxation, perturbation theory with a field and Allen–Feldman sums in our DFT code (100 atoms): 620 s on 16 vCPUs (AMD EPYC)."]}